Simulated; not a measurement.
{"formula": "TiNbN2", "space_group": "P4/mmm", "property": "core-level binding energy in X-ray photoemission", "of": {"line": "Nb 3d5/2"}, "method": {"name": "HSE06 without the valence electrons' spin–orbit coupling, with a core electron lifted to the Fermi level on one atom in a supercell of 64 atoms, and the valence electrons relaxed (ΔSCF)", "program": "dft", "known_error": "In our tests without moments, this calculation in HSE06 put 15 measured lines of elements past Ti too low by 0.4 to 2.8 eV, so only differences between one element's crystals should be set against measurements."}, "notes": ["The energies are the calculation's own, with no measured line to set their scale. In the supercell, the DFT code's search for a lower state of the electrons was off. Satellites, vibrations and surfaces are left out."], "caution": "The crystal's structure or ground state is in some doubt; see the notes after the results.", "structure": {"cell": {"a": 3.066, "c": 4.324}, "sites": [["Ti", "1a", 0, 0, 0], ["Nb", "1d", 0.5, 0.5, 0.5], ["N", "1b", 0, 0, 0.5], ["N", "1c", 0.5, 0.5, 0]], "relaxed_in": "r²SCAN", "starting_structure": "an ordered model of a disordered alloy, made by putting other elements into a structure from the Materials Project or the Crystallography Open Database and relaxing it with the learned potential PET-OMat"}, "values": {"binding_energy_from_the_fermi_level_eV": 203.2, "counted_from": "the Fermi level"}, "ground_state": {"method": "r²SCAN", "program": "dft", "energy_above_hull_meV_per_atom": 119, "magnetic_order": "none"}, "notes_on_the_results": {"notes": ["The same calculation in plain r²SCAN gives 204.61 eV. Part of that difference is the core's own, and alike in all of the element's crystals.", "The energies include +0.08 eV, by which a finer search of the k-points moves their zero in the ground state's own functional.", "The remaining notes are on the crystal's structure and ground state.", "Another structure of this formula, one from the Materials Project in space group R-3m, lies 20 meV per atom below the crystal."]}, "run_times": {"this_property": ["HSE06 single point (4 atoms, 512 k-points): 19 s on 16 vCPUs (AMD EPYC).", "HSE06 ΔSCF core-level binding energy from a ground state and a spin-polarised core-hole run (64 atoms, 32 k-points): 24 min on 32 vCPUs (AMD EPYC).", "r²SCAN single point (4 atoms, 512 k-points): 5 s on 4 vCPUs (AMD EPYC).", "r²SCAN ΔSCF core-level binding energy from a ground state and a spin-polarised core-hole run (64 atoms, 32 k-points): 75 s on 16 vCPUs (AMD EPYC).", "Together these used 13 vCPU-hours."]}}